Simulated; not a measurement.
{"formula": "Mn5Si3", "space_group": "P6_3/mcm", "property": "relaxed structure and ground state", "method": {"name": "r²SCAN", "program": "ABINIT 10.8.3", "in_general": "The crystal is relaxed with density functional theory in ABINIT, a plane-wave PAW code, using r²SCAN, a meta-GGA functional, with spin. DFT starts from a learned potential's guess (PET-MAD or PET-OMat) where that lies near the starting structure, and from the starting structure too where the guess goes far. A few collinear magnetic orders are tried wherever a moment survives, and the relaxation keeps the starting symmetry unless such an order lowers it. All this is at 0 K, for perfectly ordered crystals, without zero-point energy, spin–orbit coupling, a Hubbard U or long-range dispersion forces. ABINIT's PAW files are the JTH set, which was made with PBE.", "caveats": ["In our tests r²SCAN made most magnetic metals' net moments too large, a few by over half. A weak moment can be several times too large, and even a large one may not be real."]}, "notes": ["In our tests r²SCAN made most magnetic metals' net moments too large, a few by over half. A weak moment can be several times too large, and even a large one may not be real."], "structure": {"cell": {"a": 6.961, "c": 4.825}, "sites": [["Mn", "4d", "1/3", "2/3", 0], ["Mn", "6g", 0.2429, 0, 0.25], ["Si", "6g", 0.6, 0, 0.25]], "relaxed_in": "r²SCAN", "starting_structure": "a measured one from the Crystallography Open Database", "before_relaxation": {"space_group": "P6_3/mcm", "cell": {"a": 6.91, "c": 4.814}, "sites": [["Mn", "4d", "1/3", "2/3", 0], ["Mn", "6g", 0.2358, 0, 0.25], ["Si", "6g", 0.5992, 0, 0.25]]}}, "values": {"volume_Å3_per_atom": 12.65, "density_g_per_cm3": 5.89, "formation_energy_eV_per_atom": -0.372, "band_gap_eV": 0.0, "magnetic_order": "ferromagnetic", "net_spin_moment_μB_per_formula_unit": 14.01, "largest_atomic_spin_moment_μB": 3.25}, "measured": ["Measured at an unlisted temperature: a = 6.910 Å and c = 4.814 Å (Acta Chemica Scandinavica, 1960; COD 9016260). The relaxed volume is 1.7% larger. In the measured cell, the relaxed fractional coordinates put every atom within 0.05 Å of its measured place."], "notes_on_the_results": {"notes": ["Relaxed Mn₅Si₃: space group P6_3/mcm, 16 atoms in the primitive cell, 12.65 Å³ per atom, 5.89 g/cm³", "Neighbours: Mn1 has 8 Mn (2 at 2.41 and 6 at 2.95 Å) and 6 Si at 2.44 Å. Mn2 has 5 Si (2 at 2.43, 1 at 2.49 and 2 at 2.65 Å) and 10 Mn (2 at 2.93 and 8 at 2.95 Å). Si has 9 Mn at 2.43 to 2.65 Å and 2 Si at 2.79 Å.", "Formation energy: −0.372 eV per atom, from antiferromagnetic δ-Mn (space group Im-3m, lower in r²SCAN than its usual form) and Si (space group Fd-3m).", "Magnetism: ferromagnetic, with a net moment of 14.01 μB per formula unit (μ₀M = 1.612 T). The moments within atomic spheres, whose radii are about 0.4 of each atom's shortest bond and so grow with it, are Mn1 2.34, Mn2 3.25, Si −0.17 μB.", "This is the lowest state found from 14 collinear starts (two more did not converge). On the structure relaxed from parallel spins, rougher runs with fewer k-points give the states these energies in meV per Mn, by the share of pairs that are opposed: parallel, 0; half of Mn1–Mn1 at 2.41 Å, none of Mn2–Mn2 at 2.93 Å, half at 2.95 Å and 1/4 of Mn1–Mn2 at 2.95 Å, +95; none of Mn1–Mn1 at 2.41 Å, none of Mn2–Mn2 at 2.93 Å, none at 2.95 Å and all of Mn1–Mn2 at 2.95 Å, +104; all of Mn1–Mn1 at 2.41 Å, none of Mn2–Mn2 at 2.93 Å, all at 2.95 Å and half of Mn1–Mn2 at 2.95 Å, +203. The list leaves out further states, from +106 up.", "Band gap (r²SCAN): none, so it is a metal. The density of states at the Fermi level, averaged over about 0.1 eV, is 0.36 per eV per atom. Its spin polarisation is 10%, in favour of the minority spin."]}, "run_times": {"this_calculation": ["ABINIT, r²SCAN single point, 19 runs (spin-polarised): from 9.2 min (16 atoms, 36 k-points, light settings) to 7.3 h (32 atoms, 144 k-points, light settings) on 16 vCPUs, summing to 30 h.", "The learned potential PET-OMat, finite-difference Hessian to precondition DFT's relaxation, 4 runs: from 7 s (16 atoms) to 11 s (32 atoms) on 4 vCPUs (AMD EPYC), summing to 36 s.", "ABINIT, r²SCAN relaxation, 3 runs (16 atoms, spin-polarised): from 3.5 h (175 k-points, 6 steps) to 8.0 h (252 k-points, 3 steps) on 16 vCPUs (Intel Xeon), summing to 16 h.", "ABINIT, r²SCAN single point, unfinished, 3 runs (32 atoms, spin-polarised): from 8.0 h (126 k-points, light settings) to 8.0 h (144 k-points) on 16 vCPUs (AMD EPYC), summing to 24 h.", "ABINIT, r²SCAN relaxation, unfinished (32 atoms, 75 k-points, spin-polarised): 8.0 h on 16 vCPUs (AMD EPYC).", "ABINIT, r²SCAN single point with band energies, 2 runs (16 atoms, 288 k-points, bands at 78 k-points, spin-polarised): 65 min to 1.9 h each on 16 vCPUs (Intel Xeon).", "Together these used 1297 vCPU-hours."]}}